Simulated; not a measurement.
{"formula": "AuS3Br", "space_group": "P1", "property": "Mössbauer parameters", "of": {"nucleus": "197Au"}, "method": {"name": "r²SCAN+rVV10", "program": "dft", "known_error": "Those of linear gold(I) were 11 to 38% too small, and those of square-planar gold(III) up to 1.9 mm/s off, most of all where the measured one is near zero."}, "notes": ["Spin–orbit coupling is left out, which can move the gradients at and beside Au. In our tests it moved some heavy elements' by next to nothing, and Bi's in Bi₂Se₃ by over half.", "The remaining notes are on the crystal's structure and ground state.", "In our tests on compounds of Rh, Ir, Pd, Pt or Au with oxygen or a halogen, the gap in r²SCAN+rVV10 was typically 30 to 50% narrower than HSE06's, which may itself be too wide."], "caution": "The crystal's structure or ground state is in some doubt; see the notes after the results.", "structure": {"cell": {"a": 4.336, "b": 5.295, "c": 6.086, "alpha": 82.78, "beta": 73.31, "gamma": 74.83}, "sites": [["Au", "1a", 0, 0, 0], ["S", "1a", 0.425, 0.587, 0.5558], ["S", "1a", 0.6543, 0.8698, 0.5556], ["S", "1a", 0.942, 0.6994, 0.7911], ["Br", "1a", 0.1841, 0.266, 0.2095]], "relaxed_in": "r²SCAN+rVV10", "starting_structure": "a calculated one from the Alexandria database"}, "values": {"sites": {"Au": {"isomer_shift_mm_per_s": null, "quadrupole_splitting_mm_per_s": -4.48, "Vzz_1e21_V_per_m2": -41.9, "asymmetry": 0.21, "Vzz_axis": "along its bonds to Br and S"}}}, "ground_state": {"method": "r²SCAN+rVV10", "program": "dft", "energy_above_hull_meV_per_atom": 86, "magnetic_order": "none"}, "notes_on_the_results": {"notes": ["The parameters are for atoms at rest. Velocities are for the γ ray of 77.3 keV. The splitting has the sign of eQVzz, for the ground level's tabulated quadrupole moment Q of +547 mb (Stone, IAEA, INDC(NDS)-0833, 2021).", "At Au the isomer shift comes out as +1.15 mm/s.", "By Löwdin's projections in the DFT code, Au's d orbitals hold 9.69 electrons, and dxy + dx²−y² − (dxz + dyz)/2 − dz² is +0.23, with z along the axis of Vzz. These counts move charge from anions to cations, so they compare only between sites with like neighbours, and to about 0.03 electron. A positive imbalance makes Vzz more positive, but uneven p orbitals, which aren't counted, often outweigh it.", "The isomer shift is against a source in Pt, from the density at the nucleus by a straight line that is fitted to the measured shifts of 12 sites. It misses those by nearly a fifth of their range, so the shift isn't given as a value.", "The remaining notes are on the crystal's structure and ground state.", "The crystal's relaxation moved far from the starting structure."]}, "run_times": {"this_property": ["r²SCAN+rVV10 single point with electric field gradients (5 atoms, 315 k-points): 28 s on 4 vCPUs (Intel Xeon).", "r²SCAN+rVV10 single point (5 atoms, 315 k-points): 46 s on 4 vCPUs (Intel Xeon).", "Together these used 4.9 vCPU-minutes."]}}